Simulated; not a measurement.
{"fragment": "Ti(CH3CH(CH3)O)4", "formula": "TiC12H28O4", "covered_by": "Ti*, 32 in the cell, or 17.6 a nm²", "face": "C54-TiSi₂(111)", "about": "Part of a network of reactions for the thermal atomic layer deposition of TiSi2 on itself. The slab was cut from the crystal at rev-vdW-DF2's lattice (a = 4.805, b = 8.267, c = 8.541 Å), and is 6.9 Å thick, with its lowest 42% of atoms held and Si outermost. In rev-vdW-DF2 it had the lowest surface energy of 26 endings of 9 low-index faces that aren't polar, each in its smallest cell, at chemical potentials midway between those of the film's equilibria with its two neighbouring solids. In rev-vdW-DF2's tests of this slab with Cl, CO and an adatom, a finer k-mesh than the energies' moved an energy of adsorption by up to 0.01 eV (1.1%), a wider cell (where the site was the same) by 0.006 eV (0.5%), and more held layers by 0.04 eV (3.5%), where the percentages are of those energies' mean size. The film is taken to be this form of the crystal, though it may grow in another, or be amorphous.", "method": "Plane-wave PAW DFT in our DFT code. rev-vdW-DF2 made the structures and vibrations, from starts that learned potentials proposed, and r²SCAN+rVV10, optB88-vdW and RPBE are single points on those structures. optB88-vdW is close kin to rev-vdW-DF2, so their agreement shows little. RPBE has no dispersion, so it binds large fragments too weakly, to the slab and to each other. A star marks what is adsorbed. Energies are electronic, with no zero-point energy unless they say so. PET-MAD ran with D3 dispersion. The slab is Ti32Si64, with its lowest 40 atoms held, in a cell of 1.82 nm² by 27.5 Å, with a dipole correction. Its k-mesh is 2×2 shifted for structures and 2×2 shifted for energies, which are extrapolated from a Gaussian smearing of 0.2 eV. Each energy had a search for lower electronic states. rev-vdW-DF2's also tested for a magnet, and the other methods have spin only where it found one. In a bond or a structure the slab's atoms are marked (s) and the layer's (l), and z is from the slab's highest atom under the layer alone. Atoms count as bonded within 1.22 times the sum of their covalent radii plus 0.1 Å, and hollows of different stacking aren't told apart. Wavenumbers are with the slab held still, so by the reduced mass the stretch of a bond to one of its atoms is too low, by up to about half where that atom is much the lighter. The layer is held still too, so the stretch of a heavy atom's bond to one of its light atoms can be several times too low. The layer serves as the surface. Its atoms stay near their places in the lowest arrangement found in which all touch the slab, and none of the slab's moves by over about 1.8 Å. Each energy is taken against that layer alone. Whatever the equation names is added to the whole layer. Whether such a layer would form, or last at a process's temperature, isn't tested here.", "the_layer_alone_in_rev-vdW-DF2": {"copies_by_their_bonds": {"Ti to 3 Si and 1 Ti": 8, "Ti to 1 Si": 8, "Ti to 2 Si": 8, "Ti to 4 Si and 2 Ti": 8}, "contacts_of_bonding_length_between_copies": {"Ti–Ti": 104}, "it_rebuilds_the_face": "It moves atoms of the slab by up to about 0.9 Å."}, "known_errors": ["Against 9 binding energies of H, O and small molecules on Ru, Rh and Ir, derived from measurements, the mean absolute error was 0.33 eV (29% of the mean size) in rev-vdW-DF2, 0.49 (43%) in r²SCAN+rVV10, 0.33 (29%) in optB88-vdW and 0.29 (25%) in RPBE. In rev-vdW-DF2, all of them were too strong. RPBE's error is mostly that of NH₃ and two alkanes, which it binds too weakly or not at all. In rev-vdW-DF2, 7 differences between them of over 0.2 eV (0.61 on average) were 25% off, and 100% had the right sign. So rev-vdW-DF2 missed our pass mark (0.2 eV and 25%, with differences under 50% off and 85% right in sign). Trends between faces are barely tested. No measured case had a halogen, a precursor or a large ligand, or was on Mo or a compound.", "In all 26 whole reactions that were checked against tabulated enthalpies (of metal halides, carbonyls and RuO₄), all four methods put the way from the gaseous precursor to the film too far uphill, by a mean 1.6 to 1.9 eV a molecule (47% to 57% of the mean size). Their spread doesn't show this error, and how it's shared among the steps is unknown.", "That check is of clean faces. Among spectators only two values were checked, water's binding among O on Ru and CO's barrier to burning among O on Rh (with 0.44 of a layer, against the measured 0.5), and the mean absolute error was 0.18 eV (20% of the mean size) in rev-vdW-DF2, 0.33 (37%) in r²SCAN+rVV10, 0.18 (21%) in optB88-vdW and 0.27 (30%) in RPBE. These are too few for a pass.", "A lower arrangement may exist. A fragment that is no step's reactant has seldom had such a start.", "Of 161 random states and tops on covered faces, a search twice as long from another seed found one lower by over 0.1 eV for 29 (18%), by 1.12 eV at most, and only a higher one for 25. It found one for 1 of the 2 that had none.", "In 14 random cases with no spin in the narrower cells, VASP's r²SCAN+rVV10 gave the saddles' heights over their two ends within 0.008 eV of this program's on average (1.0% of their mean size), and 0.04 eV at worst."], "search": "The learned potential PET-MAD relaxed 112 starts, and then 96 changes to the lowest. The starts brought the free molecule down onto the layer, and as that could bond its centre to the surface, 72 more were docked. Another learned potential relaxed the lowest again, with more starts. DFT relaxed 4 of the proposed structures.", "reaction": "Ti(CH3CH(CH3)O)4(g) → Ti(CH3CH(CH3)O)4*", "its_energy_eV": {"covered": {"rev-vdW-DF2": -5.37, "r²SCAN+rVV10": -5.63, "optB88-vdW": -5.58, "RPBE": -2.04, "range": "3.59 eV, 77% of their mean size (0.26 eV without RPBE)", "signs": "agree"}, "clean": {"rev-vdW-DF2": -1.92, "r²SCAN+rVV10": -2.08, "optB88-vdW": -2.16, "RPBE": 0.31}}, "rise_from_the_clean_face_eV": {"rev-vdW-DF2": -3.45, "r²SCAN+rVV10": -3.55, "optB88-vdW": -3.42, "RPBE": -2.34, "range": "1.21 eV, 38% of their mean size (0.13 eV without RPBE)", "signs": "agree"}, "in_rev-vdW-DF2": {"bonded": "Ti to 6 Ti; O to 1 Ti (×2); C to 1 Ti; O to 2 Ti (×2)", "bonded_on_the_clean_face": "Ti to 2 Si and 1 Ti; O to 1 Si (×2)", "bonds_to_the_slab_Å": {"Ti1–Ti(l)": [2.66, 2.85, 2.99, 3.03, 3.21, 3.24], "O12–Ti(l)": [2.05], "C13–Ti(l)": [2.67], "O23–Ti(l)": [2.03, 2.29], "O34–Ti(l)": [2.02], "O45–Ti(l)": [2.13, 2.19]}, "own_bonds_Å": {"C2–C6": 1.53, "C6–C8": 1.52, "Ti1–O12": 2.05, "C6–O12": 1.43, "C13–C17": 1.53, "C17–C19": 1.52, "Ti1–O23": 2.2, "C17–O23": 1.45, "C24–C28": 1.52, "C28–C30": 1.52, "Ti1–O34": 2.04, "C28–O34": 1.44, "C35–C39": 1.52, "C39–C41": 1.52, "Ti1–O45": 2.22, "C39–O45": 1.46}, "bader_charge_e": -2.02, "bader_charges_e": {"Ti1": 1.22, "C2": 0.02, "C6": 0.52, "C8": -0.01, "O12": -1.2, "C13": -0.06, "C17": 0.48, "C19": 0.01, "O23": -1.19, "C24": 0.02, "C28": 0.49, "C30": -0.01, "O34": -1.19, "C35": -0.06, "C39": 0.47, "C41": -0.04, "O45": -1.21}, "work_function_eV": {"the_layer_alone": 3.52, "with_it": 2.68}, "moment_of_the_cell_μB": {"the_layer_alone": 6.02, "with_it": 3.7}, "wavenumbers_cm-1": "48 57 62 68 75 77 82 97 111 114 117 124 137 147 156 170 179 184 190 192 196 210 218 229 231 241 248 269 270 278 281 289 332 337 385 389 400 406 433 453 464 467 495 501 512 514 532 788 798 808 823 881 890 892 895 895 898 905 912 921 936 946 956 1066 1071 1086 1092 1104 1106 1112 1121 1139 1143 1165 1182 1281 1283 1285 1286 1299 1301 1308 1315 1316 1319 1337 1344 1348 1353 1357 1362 1381 1386 1415 1419 1423 1425 1426 1432 1437 1438 1442 1443 1448 1450 1481 1502 2741 2746 2778 2813 2825 2852 2872 2877 2886 2913 2927 2933 2939 2943 2946 2956 2966 2983 2987 2991 2992 2994 2999 3004 3007 3014 3023 3069", "structure_Å": "Ti1 0.00 0.00 3.50; C2 -0.06 2.19 6.76; H3 -1.04 1.81 7.08; H4 0.26 2.96 7.48; H5 0.66 1.36 6.81; C6 -0.15 2.79 5.36; H7 0.82 3.24 5.07; C8 -1.20 3.90 5.31; H9 -2.19 3.51 5.58; H10 -0.94 4.71 6.01; H11 -1.25 4.34 4.30; O12 -0.48 1.78 4.41; C13 -4.42 0.44 4.67; H14 -4.92 -0.42 4.16; H15 -4.49 1.40 4.10; H16 -4.93 0.59 5.64; C17 -2.95 0.07 4.90; H18 -2.49 0.86 5.53; C19 -2.87 -1.27 5.61; H20 -1.83 -1.52 5.86; H21 -3.47 -1.25 6.53; H22 -3.26 -2.07 4.95; O23 -2.19 0.06 3.67; C24 0.92 -1.93 6.40; H25 1.72 -2.41 7.00; H26 1.18 -0.87 6.28; H27 -0.02 -1.99 6.97; C28 0.79 -2.64 5.06; H29 1.79 -2.66 4.55; C30 0.30 -4.07 5.22; H31 0.99 -4.64 5.87; H32 0.26 -4.59 4.25; H33 -0.70 -4.08 5.67; O34 -0.10 -1.92 4.19; C35 3.42 2.19 4.63; H36 4.20 2.19 3.84; H37 2.57 2.86 4.38; H38 3.88 2.57 5.56; C39 2.89 0.77 4.83; H40 2.15 0.80 5.65; C41 4.01 -0.20 5.19; H42 4.50 0.07 6.13; H43 3.62 -1.23 5.30; H44 4.80 -0.19 4.41; O45 2.20 0.26 3.66; Ti(l) -0.55 0.70 0.60; Ti(l) 1.27 -1.57 0.97; Ti(l) -1.54 2.01 2.67; Ti(l) -2.65 -0.57 1.79; Ti(l) -0.81 -2.69 2.46; Ti(l) 1.94 1.05 1.70; Ti(l) -5.80 0.63 2.40; Ti(l) 3.45 -1.12 2.51"}, "doubts": ["Some of these results are doubtful; see the notes after them."], "notes_on_the_results": {"doubts": ["Ti(CH3CH(CH3)O)4* has a moment in r²SCAN+rVV10 that differs from rev-vdW-DF2's by over 2 μB, so that energy may include the slab's own magnetism.", "In rev-vdW-DF2 1 of 4 starts of Ti(CH3CH(CH3)O)4* didn't stay as they were. The lowest of those moved an atom of the surface by 1.7 Å, 0.22 eV above the given state.", "The layer alone has a moment in r²SCAN+rVV10 that differs from rev-vdW-DF2's by over 2 μB, so that energy may include the slab's own magnetism."]}, "run_times": ["a search for a fragment's layers with the learned potential PET-MAD (139 atoms): 6,732 s on 16 vCPUs (AMD EPYC).", "anneals by molecular dynamics, and relaxations with a learned potential, and not DFT (128 atoms): 128 s on one shared H100.", "relaxations with a learned potential, and not DFT, 2 runs (128 to 173 atoms): 1 to 102 s each on one shared H100.", "rev-vdW-DF2 relaxation of a slab in our DFT code, 8 runs (128 to 173 atoms): 596 to 3,024 s each on 16 vCPUs (AMD EPYC).", "rev-vdW-DF2 single point on a slab in our DFT code, with a search for lower electronic states, 4 runs (128 to 173 atoms): 262 to 1,437 s each on 16 vCPUs (AMD EPYC).", "a search for a fragment's poses with the learned potential PET-MAD (173 atoms): 4,784 s on 16 vCPUs (AMD EPYC).", "r²SCAN+rVV10 single point on a slab in our DFT code, with a search for lower electronic states, 2 runs (128 to 173 atoms): 755 to 2,820 s each on 16 vCPUs (AMD EPYC).", "optB88-vdW single point on a slab in our DFT code, with a search for lower electronic states, 2 runs (128 to 173 atoms): 408 to 568 s each on 16 vCPUs (AMD EPYC).", "RPBE single point on a slab in our DFT code, with a search for lower electronic states, 2 runs (128 to 173 atoms): 278 to 431 s each on 16 vCPUs (AMD EPYC).", "rev-vdW-DF2 force constants of an adsorbate by finite differences in our DFT code, 8 runs (173 atoms): 2,929 to 4,140 s each on 16 vCPUs (AMD EPYC)."]}